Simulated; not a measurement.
{"material": "amorphous SiO₂/largely crystalline HfO₂ with an oxide layer of 75% In and 25% Ca", "family": "dipole layers between amorphous silica and largely crystalline hafnia", "design": {"dopant": "Ca", "codopant": "In", "share": 75}, "added_cations_1e14_per_cm2": {"Ca": 1.81, "In": 5.44}, "method": "Learned potentials made this structure. NEP89 quenched the two films, and PET-MAD relaxed them, and then, with every mass set to 25 u, melted the middle of the stack at 5000 K, held it at 3200 K for 4.5 ps, cooled it to 1400 K in 9 ps and then to 100 K, and relaxed it. r²SCAN at 500 eV (PAW, Γ point, dipole correction) then relaxed it for up to 12 steps, towards 0.12 eV/Å. Atoms tagged 0 stayed where the potentials put them, and those tagged 2 moved as one body. The undoped stacks' and crystalline oxides' values were calculated beforehand in the DFT code, with the same PAW files. A threshold shift is the vacuum step of a blank, which is the same stack with a layer of HfO₂, less this stack's.", "check_against_measurements": "This method missed its check: for six elements, differences between mean shifts were 0.32 V off, where 0.25 was allowed and predicting no change gives 0.44. That supports a large change's direction, and not its size. The other quantities are unchecked. No measured shift was compared for Ca. No measured shift was compared for In.", "limits": "There is no silicon channel, gate metal or fixed charge, and the layer was put at the interface by hand. The potentials have no explicit long-range electrostatics. PET-MAD's energies favour large dipoles more than r²SCAN's do, so it probably exaggerates differences between layers. The slab's free faces can set its gap. The melt's height is fixed by an assumed volume for each oxide, which the added thickness mostly repeats.", "note": "This is one small glass. Its step scatters from glass to glass by 0.6 to 1.2 V, depending on the layer, so only the mean of many is a prediction. A state's shares are as the DFT code divides it among the atoms, and another division would give other shares.", "zero_of_the_shifts": "The blank only adds HfO₂ to HfO₂, which should shift nothing, yet its vacuum step lies 0.26 ± 0.05 V from that of the stack with no layer, for an unknown cause. So the zero of these shifts is unsure by about that much, and those from the blank were mostly more negative than the measured ones.", "threshold_shift_of_all_cells_V": {"mean": -0.485, "standard_error": 0.079, "cells": 127, "mean_from_the_stack_with_no_layer": -0.219}, "r2SCAN": {"vacuum_step_hafnia_less_silica_eV": -1.03, "slab_gap_eV": 3.004, "highest_filled_state_shares": {"O": 0.94, "Si": 0.05, "Hf": 0.0, "Ca": 0.02, "In": 0.0}, "lowest_empty_state_shares": {"O": 0.52, "Si": 0.06, "Hf": 0.01, "Ca": 0.0, "In": 0.41}, "threshold_shift_V": -0.799, "largest_force_left_eV_per_angstrom": 0.21, "dopants": {"Ca": {"effective_coordination_number": 4.07, "oxygen_bond_angstrom": 2.289, "share_of_its_oxygens_on_Si": 0.64, "share_of_its_oxygens_on_Hf": 0.55}, "In": {"effective_coordination_number": 4.65, "oxygen_bond_angstrom": 2.112, "share_of_its_oxygens_on_Si": 0.48, "share_of_its_oxygens_on_Hf": 0.52}}, "Si_O_Si_bridges": 38, "oxygens_on_one_Si": 19, "O_O_bonds": 0}, "structure_from_the_learned_potentials": {"cell_angstrom": [10.5, 10.5, 29.0], "elements": "O O Si O O Si O O O O Si Si O Si O O Si Si Si O Si O O O Si Si O O O O Si Si O O O O Si O O O O O Si O Si Si O Si O O O O Si O O O O O O O O Si O Si Si Si O O Si O O O O O Hf O O O O O O Hf Hf Hf Hf O Hf Hf O O O O O O O Hf O Hf O O O O O O Hf O Hf Hf O O Hf O Hf O O O O O Hf Hf Hf O O Hf O O O Hf O O O Hf Hf O O Hf O O O O Hf Hf O O O Ca In O O O O In In In Ca In O O O O O O In", "tags": "1001110011011110011100101001010001101000000101000011000101100111111101012112212121111221111122222121122112221122212211111111222211122122121122221111111111111111111", "positions_angstrom": [[6.824, 6.27, 13.904], [4.109, 6.675, 7.419], [1.584, 4.051, 7.942], [8.106, 10.243, 12.536], [6.27, 5.624, 11.427], [1.651, 2.567, 10.449], [2.352, 7.379, 5.665], [8.678, 5.124, 7.559], [2.206, 1.29, 9.645], [8.882, 3.598, 9.648], [1.629, 8.667, 6.386], [6.384, 6.888, 12.491], [9.441, 4.164, 12.175], [0.402, 8.058, 12.348], [2.576, 10.34, 15.702], [1.655, 8.47, 8.012], [7.398, 9.168, 8.475], [0.11, 5.132, 12.778], [7.299, 10.217, 13.912], [1.533, 4.842, 12.032], [3.836, 0.393, 6.244], [2.869, 3.189, 7.474], [2.736, 2.719, 11.787], [0.127, 3.354, 7.778], [3.08, 4.41, 12.17], [7.943, 5.652, 6.195], [7.91, 9.407, 5.375], [9.954, 8.938, 11.347], [6.96, 10.434, 7.555], [10.271, 6.582, 12.166], [5.672, 6.67, 7.838], [6.789, 10.482, 5.934], [5.194, 10.15, 5.694], [1.936, 8.185, 11.71], [1.238, 0.63, 17.911], [5.534, 3.272, 6.6], [8.349, 9.16, 11.389], [0.074, 8.82, 5.898], [6.182, 8.06, 8.534], [6.534, 6.389, 6.507], [7.602, 4.289, 5.323], [2.514, 9.981, 5.992], [3.943, 3.288, 6.244], [3.71, 9.619, 10.059], [9.007, 8.393, 6.101], [1.273, 10.143, 16.582], [3.984, 0.674, 7.849], [2.973, 6.073, 6.413], [8.116, 2.613, 7.225], [3.692, 1.853, 5.49], [0.194, 2.206, 10.982], [1.725, 3.942, 9.576], [9.042, 3.619, 8.073], [3.614, 4.779, 5.59], [7.008, 1.477, 5.29], [4.249, 6.95, 10.131], [8.846, 6.849, 5.548], [4.635, 1.405, 10.541], [7.978, 2.169, 11.606], [8.65, 8.45, 7.699], [5.913, 5.393, 8.807], [3.679, 0.624, 9.445], [5.123, 2.56, 13.02], [9.227, 2.928, 11.085], [4.163, 1.734, 12.087], [5.108, 5.603, 10.266], [7.486, 7.853, 11.8], [4.051, 4.521, 10.845], [7.038, 2.917, 6.059], [7.82, 9.651, 9.939], [1.665, 5.462, 7.164], [0.27, 8.359, 13.931], [0.522, 5.959, 23.704], [0.997, 8.532, 17.042], [2.635, 4.381, 19.613], [8.162, 7.701, 21.695], [5.442, 0.705, 21.89], [6.426, 0.711, 17.902], [8.206, 2.449, 23.65], [1.667, 9.193, 19.631], [0.516, 2.46, 23.709], [5.349, 9.411, 18.17], [3.063, 7.69, 19.662], [6.613, 7.452, 15.665], [7.86, 7.656, 19.479], [0.515, 9.462, 23.71], [6.914, 4.2, 23.277], [0.152, 7.96, 19.025], [7.902, 8.981, 14.836], [9.461, 4.067, 17.675], [4.135, 9.482, 20.039], [9.421, 9.346, 20.063], [8.162, 4.198, 21.692], [8.206, 9.446, 23.656], [5.441, 4.205, 21.887], [1.664, 7.711, 23.281], [0.192, 0.707, 21.893], [2.587, 0.643, 19.555], [2.912, 7.716, 21.694], [6.509, 3.764, 17.749], [5.715, 10.041, 13.616], [8.162, 0.697, 21.697], [5.441, 7.708, 21.889], [9.302, 2.358, 20.047], [7.323, 2.09, 16.37], [0.189, 7.71, 21.894], [4.326, 2.456, 22.176], [6.912, 7.701, 23.28], [6.609, 7.597, 17.796], [5.204, 2.06, 16.116], [1.662, 0.71, 23.284], [8.211, 5.945, 23.65], [9.577, 2.454, 22.179], [7.571, 3.668, 15.144], [5.765, 2.453, 23.704], [2.958, 9.462, 23.655], [9.514, 6.456, 19.933], [8.716, 1.324, 17.7], [5.37, 5.802, 18.185], [5.13, 2.34, 18.424], [9.773, 8.481, 15.66], [4.185, 7.604, 18.088], [6.806, 9.418, 19.646], [7.874, 0.714, 19.518], [2.913, 4.208, 21.691], [2.963, 5.96, 23.645], [2.96, 2.463, 23.653], [9.579, 5.954, 22.178], [3.941, 0.595, 18.129], [3.927, 4.185, 18.09], [3.943, 2.417, 20.071], [9.575, 9.457, 22.182], [6.911, 0.7, 23.282], [4.142, 5.89, 20.066], [5.769, 5.954, 23.701], [4.33, 5.957, 22.173], [6.895, 5.805, 19.542], [0.191, 4.205, 21.893], [1.648, 6.254, 19.241], [1.608, 2.683, 19.377], [1.667, 4.208, 23.279], [4.325, 9.457, 22.18], [5.764, 9.453, 23.708], [2.912, 0.714, 21.698], [10.354, 10.39, 15.826], [4.98, 4.11, 15.063], [2.551, 7.92, 9.663], [0.12, 4.99, 14.374], [5.419, 5.943, 16.209], [3.453, 0.481, 12.853], [5.425, 9.162, 16.149], [7.987, 4.015, 19.45], [4.457, 0.306, 15.135], [3.96, 9.132, 12.16], [7.106, 3.67, 12.838], [10.446, 2.311, 18.224], [3.656, 4.805, 13.55], [8.555, 6.78, 15.87], [4.945, 7.544, 12.756], [7.547, 1.028, 14.782], [9.098, 8.193, 17.86], [6.643, 2.278, 19.852], [9.143, 4.846, 15.768]]}, "structure_after_r2SCAN": {"cell_angstrom": [10.5, 10.5, 29.0], "elements": "O O Si O O Si O O O O Si Si O Si O O Si Si Si O Si O O O Si Si O O O O Si Si O O O O Si O O O O O Si O Si Si O Si O O O O Si O O O O O O O O Si O Si Si Si O O Si O O O O O Hf O O O O O O Hf Hf Hf Hf O Hf Hf O O O O O O O Hf O Hf O O O O O O Hf O Hf Hf O O Hf O Hf O O O O O Hf Hf Hf O O Hf O O O Hf O O O Hf Hf O O Hf O O O O Hf Hf O O O Ca In O O O O In In In Ca In O O O O O O In", "tags": "1001110011011110011100101001010001101000000101000011000101100111111101012112212121111221111122222121122112221122212211111111222211122122121122221111111111111111111", "positions_angstrom": [[7.274, 6.382, 13.803], [4.109, 6.675, 7.419], [1.584, 4.051, 7.942], [8.45, 10.372, 12.353], [6.358, 5.693, 11.437], [1.622, 2.551, 10.445], [2.352, 7.379, 5.665], [8.678, 5.124, 7.559], [2.186, 1.256, 9.669], [8.881, 3.64, 9.648], [1.629, 8.667, 6.386], [6.678, 6.96, 12.45], [9.548, 4.295, 12.165], [0.574, 8.153, 12.268], [2.851, 10.91, 15.483], [1.655, 8.47, 8.012], [7.398, 9.168, 8.475], [0.256, 5.226, 12.734], [7.505, 10.509, 13.633], [1.654, 4.931, 11.945], [3.836, 0.393, 6.244], [2.869, 3.189, 7.474], [2.738, 2.727, 11.764], [0.127, 3.354, 7.778], [3.165, 4.408, 12.084], [7.943, 5.652, 6.195], [7.91, 9.407, 5.375], [10.167, 8.95, 11.153], [6.96, 10.434, 7.555], [10.398, 6.692, 12.19], [5.672, 6.67, 7.838], [6.789, 10.482, 5.934], [5.194, 10.15, 5.694], [2.114, 8.164, 11.661], [1.496, 1.072, 17.684], [5.534, 3.272, 6.6], [8.574, 9.226, 11.254], [0.074, 8.82, 5.898], [6.182, 8.06, 8.534], [6.534, 6.389, 6.507], [7.602, 4.289, 5.323], [2.514, 9.981, 5.992], [3.943, 3.288, 6.244], [3.817, 9.618, 9.983], [9.007, 8.393, 6.101], [1.539, 10.615, 16.32], [3.984, 0.674, 7.849], [2.973, 6.073, 6.413], [8.116, 2.613, 7.225], [3.692, 1.853, 5.49], [0.157, 2.257, 10.993], [1.74, 3.925, 9.57], [9.042, 3.619, 8.073], [3.614, 4.779, 5.59], [7.008, 1.477, 5.29], [4.33, 7.0, 10.289], [8.846, 6.849, 5.548], [4.639, 1.479, 10.47], [7.931, 2.367, 11.674], [8.65, 8.45, 7.699], [5.913, 5.393, 8.807], [3.684, 0.638, 9.431], [4.986, 2.384, 13.122], [9.214, 3.056, 11.128], [4.109, 1.656, 12.016], [5.188, 5.63, 10.297], [7.69, 7.928, 11.647], [4.151, 4.486, 10.77], [7.038, 2.917, 6.059], [7.913, 9.728, 9.869], [1.665, 5.462, 7.164], [0.459, 8.607, 13.804], [0.845, 6.393, 23.468], [1.29, 9.007, 16.802], [2.916, 4.811, 19.378], [8.485, 8.134, 21.459], [5.765, 1.139, 21.654], [6.73, 1.108, 17.705], [8.53, 2.883, 23.413], [1.982, 9.638, 19.405], [0.84, 2.893, 23.473], [5.63, 9.823, 17.921], [3.374, 8.117, 19.429], [6.808, 7.779, 15.396], [8.155, 8.076, 19.246], [0.838, 9.896, 23.474], [7.238, 4.634, 23.041], [0.461, 8.436, 18.785], [8.104, 9.373, 14.681], [9.804, 4.581, 17.596], [4.455, 9.887, 19.804], [9.73, 9.814, 19.821], [8.485, 4.632, 21.455], [8.53, 9.879, 23.419], [5.764, 4.639, 21.651], [1.987, 8.144, 23.045], [0.515, 1.141, 21.657], [2.868, 1.08, 19.32], [3.235, 8.15, 21.458], [6.75, 4.277, 17.64], [5.951, 10.279, 13.275], [8.485, 1.131, 21.461], [5.764, 8.142, 21.653], [9.614, 2.758, 19.82], [7.584, 2.35, 16.108], [0.513, 8.144, 21.658], [4.649, 2.89, 21.94], [7.236, 8.134, 23.044], [6.897, 7.975, 17.527], [5.487, 2.496, 15.961], [1.985, 1.144, 23.048], [8.534, 6.378, 23.414], [9.901, 2.888, 21.942], [8.002, 3.942, 15.083], [6.088, 2.887, 23.468], [3.281, 9.895, 23.418], [9.839, 6.936, 19.688], [9.023, 1.75, 17.459], [5.686, 6.22, 17.989], [5.462, 2.753, 18.236], [9.971, 8.916, 15.52], [4.472, 8.031, 17.848], [7.107, 9.819, 19.399], [8.207, 1.106, 19.293], [3.236, 4.642, 21.455], [3.286, 6.394, 23.409], [3.283, 2.897, 23.416], [9.903, 6.388, 21.942], [4.231, 1.024, 17.929], [4.134, 4.607, 17.784], [4.251, 2.896, 19.838], [9.899, 9.891, 21.945], [7.234, 1.134, 23.045], [4.454, 6.298, 19.812], [6.092, 6.388, 23.465], [4.653, 6.391, 21.936], [7.202, 6.266, 19.372], [0.515, 4.639, 21.657], [1.961, 6.685, 19.003], [1.9, 3.107, 19.17], [1.99, 4.641, 23.043], [4.648, 9.891, 21.943], [6.088, 9.887, 23.471], [3.236, 1.148, 21.461], [10.616, 10.829, 15.556], [4.492, 4.485, 15.395], [2.635, 7.932, 9.614], [0.423, 5.092, 14.32], [5.604, 6.298, 15.985], [3.428, 0.329, 12.622], [5.66, 9.584, 15.899], [8.287, 4.446, 19.243], [4.749, 0.733, 14.802], [4.176, 9.017, 12.051], [6.994, 3.722, 13.016], [10.734, 2.768, 18.004], [3.845, 4.865, 13.402], [8.787, 7.19, 15.701], [5.335, 7.703, 12.988], [7.645, 1.393, 14.43], [9.389, 8.674, 17.629], [6.972, 2.671, 19.633], [9.403, 5.271, 15.674]]}, "run_times": ["melt and quench of 2 cells with the learned potential PET-MAD, 64 runs (163 atoms): 2,152 to 5,158 s each on 4 vCPUs (AMD EPYC, Intel Xeon).", "r²SCAN relaxation, 127 runs (163 atoms): 127 to 1,056 s each on 16 vCPUs (AMD EPYC, Intel Xeon).", "HSE06 single point, 4 runs (163 atoms): 449 to 488 s each on 16 vCPUs (AMD EPYC)."]}